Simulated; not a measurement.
{"formula": "C18H34MgN4O14", "space_group": "P-1", "property": "Bader charges", "method": {"name": "r²SCAN+rVV10, with Bader's analysis of the density", "program": "our DFT code", "known_error": "In our tests on over 100 crystals, our DFT code's and VASP's mean charges of an element differed by 0.01 e in the median, and by about 0.3 e at most, in perchlorates, where our DFT code's match a calculation with all the electrons."}, "notes": ["Sites are numbered by element in the order of the structure's list, and are given only where an element's atoms differ by 0.05 e or more.", "A Bader charge is not an oxidation state: in a salt it's usually smaller, and in an alloy it also counts how the atoms share the space.", "Our own script averages the atoms' charges, and gives any maximum of the density on a bond between two like atoms of a non-metal or metalloid to those atoms.", "The remaining notes are on the crystal's structure and ground state.", "In a crystal of molecules, the gap in r²SCAN+rVV10 was typically 35 to 45% narrower than by G₀W₀ in our tests."], "structure": {"cell": {"a": 7.313, "b": 9.026, "c": 10.283, "alpha": 92.89, "beta": 94.08, "gamma": 113.22}, "sites": [["N", "2i", 0.1811, 0.9626, 0.3699], ["N", "2i", 0.2543, 0.1914, 0.5103], ["H", "2i", 0.0767, 0.6666, 0.9355], ["H", "2i", 0.11, 0.7592, 0.244], ["H", "2i", 0.1408, 0.507, 0.1199], ["H", "2i", 0.1426, 0.0221, 0.2961], ["H", "2i", 0.1865, 0.6006, 0.4174], ["H", "2i", 0.1788, 0.5973, 0.6859], ["H", "2i", 0.2312, 0.252, 0.433], ["H", "2i", 0.3188, 0.9062, 0.0445], ["H", "2i", 0.3206, 0.2549, 0.5984], ["H", "2i", 0.3264, 0.0177, 0.6909], ["H", "2i", 0.3516, 0.7815, 0.77], ["H", "2i", 0.3652, 0.6568, 0.9907], ["H", "2i", 0.3887, 0.0884, 1.0094], ["H", "2i", 0.3928, 0.4092, 0.7963], ["H", "2i", 0.4301, 0.6731, 0.6538], ["H", "2i", 0.4131, 0.5419, 0.2783], ["H", "2i", 0.4624, 0.7292, 0.1314], ["Mg", "1a", 0, 0, 0], ["C", "2i", 0.0853, 0.3789, 0.088], ["C", "2i", 0.1222, 0.2859, 0.199], ["C", "2i", 0.1611, 0.808, 0.3444], ["C", "2i", 0.1713, 0.3527, 0.9624], ["C", "2i", 0.2018, 0.7236, 0.4404], ["C", "2i", 0.2406, 0.0408, 0.4917], ["C", "2i", 0.264, 0.7993, 0.5694], ["C", "2i", 0.2824, 0.956, 0.5934], ["C", "2i", 0.3085, 0.7089, 0.6762], ["O", "2i", 0.0589, 0.1338, 0.1805], ["O", "2i", 0.1294, 0.2101, 0.9165], ["O", "2i", 0.2126, 0.3663, 0.3045], ["O", "2i", 0.2765, 0.4756, 0.9078], ["O", "2i", 0.2787, 0.9975, 0.0411], ["O", "2i", 0.4151, 0.7593, 0.0483], ["O", "2i", 0.4706, 0.3645, 0.7436]], "relaxed_in": "r²SCAN+rVV10", "starting_structure": "a measured one from the Crystallography Open Database"}, "values": {"mean_charges_e": {"N": -1.37, "H": 0.35, "Mg": 1.78, "C": 0.55, "O": -1.3}, "charges_of_unlike_sites_e": {"H1": 0.08, "H2": 0.12, "H3": 0.04, "H4": 0.53, "H5": 0.1, "H6": 0.05, "H7": 0.52, "H8": 0.64, "H9": 0.52, "H10": 0.09, "H11": 0.03, "H12": 0.64, "H13": 0.64, "H14": 0.64, "H15": 0.05, "H16": 0.63, "H17": 0.64, "C1": -0.06, "C2": 1.74, "C3": 0.44, "C4": 1.74, "C5": 0.02, "C6": 1.12, "C7": 0.01, "C8": 0.01, "C9": -0.02, "O1": -1.33, "O2": -1.33, "O3": -1.28, "O4": -1.27, "O5": -1.33, "O6": -1.29, "O7": -1.27}, "mean_basin_volumes_Å3": {"N": 15.3, "H": 4.1, "Mg": 4.5, "C": 8.8, "O": 17.4}}, "ground_state": {"method": "r²SCAN+rVV10", "program": "our DFT code", "energy_above_hull_meV_per_atom": 88, "magnetic_order": "none"}, "notes_on_the_results": {"notes": ["The basins leave out 2% of the cell, where the density is under 0.001 electrons per bohr³.", "The remaining notes are on the crystal's structure and ground state.", "Its volume ends 5% smaller than in the measured structure from which it began. The calculation leaves out thermal and zero-point expansion."]}, "run_times": {"this_property": ["Our DFT code, r²SCAN+rVV10 single point with Bader charges (71 atoms, 72 k-points): 39 s on 16 vCPUs (Intel Xeon)."]}}